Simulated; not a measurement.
{"formula": "HoNiAl", "space_group": "P-62m", "property": "electric field gradients and quadrupole couplings", "method": {"name": "r²SCAN", "program": "our DFT code", "known_error": "In our tests on 74 crystals, 83 quadrupole couplings of various elements lay typically 10% from the measured ones, and within 25% four times in five, though small ones can be far off."}, "notes": ["In our tests on five metals of lanthanides with 4f in the core, each relaxed in both codes, our DFT code's and VASP's gradients at atoms other than the lanthanide and Pt differed by up to a quarter, and small ones and their asymmetries by more.", "The remaining notes are on the crystal's structure and ground state.", "A real form can lie above another if it is made at high pressure or temperature. DFT can also misrank two forms, as r²SCAN puts rutile above anatase, and hcp Co above bcc.", "Ho is calculated as trivalent, with its 4f electrons held in the core, so their moment and levels are left out. Its PAW file is pslibrary's, regenerated with an added f projector that was set by agreement with VASP."], "caution": "Some of these results are doubtful; see the notes after them.", "values": {"sites": null}, "structure": {"cell": {"a": 6.956, "c": 3.787}, "sites": [["Ho", "3f", 0.4181, 0, 0], ["Ni", "1a", 0, 0, 0], ["Ni", "2d", "1/3", "2/3", 0.5], ["Al", "3g", 0.7645, 0, 0.5]], "relaxed_in": "r²SCAN", "starting_structure": "a calculated one from the Materials Project"}, "ground_state": {"method": "r²SCAN", "program": "our DFT code", "energy_above_hull_meV_per_atom": 7, "magnetic_order_without_4f_moments": "none"}, "notes_on_the_results": {"notes": ["The gradients are for atoms at rest. Vzz is the tensor's principal value of largest size, in 10²¹ V/m², and η its asymmetry. C_Q is the size of eQVzz/h, for ²⁷Al, which has spin 5/2 and Q = +146.6 mb (Stone, IAEA, INDC(NDS)-0833, 2021). A site's number counts its element's sites in the structure's order. None is given as a value, since a gradient at Al didn't settle.", "The gradient at Al didn't settle, since its Vzz of about +0.24 changes by 0.08 on a coarser mesh of k-points.", "Vzz at other sites: Ho −5.77, Ni1 +1.69, Ni2 +7.06. Vzz at Ho is unsure, since the 4f electrons are frozen as a round shell, which leaves out their own gradient. Vzz at Ni1 is unsure, since it changes much with the k-points.", "At another element's site that isn't called unsure, a coarser mesh of k-points may change the gradient by up to a quarter, or by 0.04 × 10²¹ V/m² where it is small.", "The remaining notes are on the crystal's structure and ground state.", "The crystal lies 7 meV per atom above another structure of this formula, one built by analogy with a form of HoNiGa, in space group Pnma."]}, "run_times": {"this_property": ["Our DFT code, r²SCAN single point with electric field gradients (9 atoms, 3,168 k-points): 29 s on 16 vCPUs (AMD EPYC).", "Our DFT code, r²SCAN single point with electric field gradients (9 atoms, 1,377 k-points): 39 s on 4 vCPUs (AMD EPYC).", "Together these used 10 vCPU-minutes."]}}